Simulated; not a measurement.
{"formula": "Sr2NiReO6", "space_group": "I4/m", "property": "magnetic ordering temperature, exchange couplings and magnons", "method": {"name": "r²SCAN linear response, with a classical Monte Carlo", "program": "The DFT code and UppASD 6.0.2", "known_error": "For each of ten metals of 3d elements in our tests, it gave too high an ordering temperature, by a factor of up to two, and for SrFeO₃ by four."}, "notes": ["These values belong to the calculated collinear order, which may well not be the real one, and another order would have others.", "The spins are turned slightly, with all the electrons free to relax, and the energy is mapped on E = −Σ J e·e over pairs of unit vectors, so a positive J favours parallel spins.", "The response is on a k-mesh of 729 points, with 112 empty bands and a smearing of 0.1 eV.", "The response leaves out the U with which the crystal was relaxed.", "The model leaves out anisotropy, which can hold a collinear order against a small gain.", "The Curie–Weiss temperature is much rougher than an ordering temperature, and can have the wrong sign where couplings compete.", "A coupling's neighbours are the number of such pairs that an atom of its first site has, on average.", "The values leave out spin–orbit coupling.", "The remaining notes are on the crystal's structure and ground state.", "The magnetic orders were compared without spin–orbit coupling, which is strong on Re, and can change which is lowest.", "r²SCAN+U can choose the wrong magnetic order, or give one to a crystal that really has none."], "caution": "Some of these results are doubtful; see the notes after them.", "structure": {"cell": {"a": 5.515, "c": 8.012}, "sites": [["Sr", "4d", 0, 0.5, 0.25], ["Ni", "2a", 0, 0, 0], ["Re", "2b", 0, 0, 0.5], ["O", "4e", 0, 0, 0.2577], ["O", "8h", 0.2228, 0.2953, 0]], "relaxed_in": "r²SCAN+U (U = 2.4 eV on Ni)", "starting_structure": "a measured one from the Crystallography Open Database"}, "values": {"curie_temperature_K": null, "mean_field_temperature_K": null, "curie_weiss_temperature_K": 37, "model_keeps_the_order": false, "magnon_bandwidth_meV": null, "mean_spins_with_what_they_induce_μB": {"Ni": 1.98, "Re": 1.0}, "chief_couplings": [{"pair": "Ni–Re", "distance_Å": 3.9, "neighbours": 4, "J_meV": 4.21}, {"pair": "Ni–Re", "distance_Å": 4.01, "neighbours": 2, "J_meV": 7.75}, {"pair": "Re–Re", "distance_Å": 5.52, "neighbours": 4, "J_meV": 1.12}, {"pair": "Re–Re", "distance_Å": 5.59, "neighbours": 8, "J_meV": 5.44}, {"pair": "Ni–Ni", "distance_Å": 7.8, "neighbours": 4, "J_meV": -4.47}, {"pair": "Ni–Ni", "distance_Å": 8.01, "neighbours": 2, "J_meV": -4.9}]}, "ground_state": {"method": "r²SCAN+U", "program": "dft", "energy_above_hull_meV_per_atom": 8, "magnetic_order": "ferromagnetic", "kind_of_order_is_decided_in_this_method": false}, "notes_on_the_results": {"notes": ["An oxide or a halide without a gap is often a false metal, whose couplings can be far from the real crystal's.", "In this calculation it is a metal.", "All of one atom's couplings add up to: Ni −1.42, Re +82.1 meV. The model fades them out between 7 and 14 Å, and each sum is of the faded ones, though the chief couplings are given whole.", "Cooled in UppASD, the model ends in a spiral or canted state, 3.4 meV per spin below this order. That gain is 14.3% of the cooled state's energy. In that state the Ni–Re pairs at 3.90 Å that are parallel in this order have a mean cosine of +0.52, and the Ni–Ni pairs at 7.80 Å that are parallel in this order have a mean cosine of −0.47.", "In a classical Monte Carlo (UppASD) the cooled state orders at 179 K, against 239 K in mean field. Since that state isn't the collinear order that was calculated, neither of its temperatures is given as a value. Couplings from small turns may not hold so far from the calculated order, so they suggest only that turning some spins would lower it. Pairs with the small moments of Re carry 80% of the couplings. Such moments change their size as they turn, which the model leaves out, so the temperatures are rough.", "The remaining notes are on the crystal's structure and ground state.", "The lowest calculated mixture of competing phases rests on the fitted energy of Ni, with which that metal's compounds are usually off by 0.1 eV for each of its atoms, and seldom by over 0.3. Alloys and other metal-rich compounds of Ni are left out in r²SCAN+U, and one of them might lower the mixture.", "The magnetic order is undecided, since the lowest states are too close to rank with confidence.", "The Re ions lie on a symmetry axis and, by a rough count from the net moment, may have their d level partly filled. Uniform strains that split it led to no clearly lower state, but no run started from a Jahn–Teller distortion that alternates from ion to ion. So r²SCAN+U could have missed a gap that needs such a distortion, or an order of the orbitals or charges.", "The crystal comes out as a metal with its U, which suits insulators: a U favours moments, and an order of charges or orbitals that would open a gap can be missed."]}, "run_times": {"this_property": ["r²SCAN single point (10 atoms, 5×5×5 k-mesh, spin-polarised, light settings): 14 s on 4 vCPUs (AMD EPYC).", "r²SCAN single point with exchange couplings (10 atoms, 9×9×9 k-mesh, spin-polarised): 8.7 min on 16 vCPUs (AMD EPYC).", "UppASD, classical Heisenberg Monte Carlo temperature scan with the model's ground state (2 spins and 178 couplings per cell, supercells of some thousands of spins): 40 s on 16 vCPUs (AMD EPYC).", "Together these used 2.5 vCPU-hours."]}}